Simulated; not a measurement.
{"formula": "Pt2AgIn4", "space_group": "R-3m", "property": "relaxed structure and formation energy", "method": {"name": "r²SCAN", "program": "our DFT code", "known_error": "On alloys and other crystals with few anions or none in our tests, it missed measured formation enthalpies by 0.05 eV per atom and volumes by 1.5% on average. Its competing phases and elements may have used any of our builds. Put on one zero, their energies agreed within 0.13 meV per atom in nine of ten, but about one magnetic run in fifty ended in another state."}, "notes": ["A learned potential took the relaxation's first steps, and DFT finished it. No distortion of lower symmetry was looked for, except any that an order of spins or orbitals brings, so the crystal may be unstable against one.", "The values with spin–orbit coupling rest on a further run, with no atom moved. All the others leave it out. In our tests on six compounds, our DFT code and VASP differed by 0.01 eV per atom on average in the coupling's effect on the formation energy.", "The hull is built from a list of measured and predicted phases of these elements, in the same method. Most of those were relaxed by a learned potential and then loosely by DFT, which in a few left the potential's cell as it was.", "In our tests the cohesive energies of 22 transition metals missed by 0.4 eV per atom on average, and a compound carries its elements' errors in proportion.", "The states at the Fermi level are averaged over about 0.1 eV.", "A label such as In1 counts that element's sites, in the structure's order.", "The formation energy is relative to fcc Pt, fcc Ag and tetragonal In.", "Our list of phases has no other structure of this formula, so none was compared."], "structure": {"cell": {"a": 4.354, "c": 28.231}, "sites": [["Pt", "6c", 0, 0, 0.098], ["Ag", "3a", 0, 0, 0], ["In", "6c", 0, 0, 0.1979], ["In", "6c", 0, 0, 0.3901]], "relaxed_in": "r²SCAN", "before_relaxation": {"source": "a calculated one from the Alexandria database", "space_group": "R-3m", "cell": {"a": 4.404, "c": 28.434}, "sites": [["Pt", "6c", 0, 0, 0.0981], ["Ag", "3a", 0, 0, 0], ["In", "6c", 0, 0, 0.1984], ["In", "6c", 0, 0, 0.3897]]}}, "values": {"formation_energy_eV_per_atom": -0.43, "energy_above_hull_meV_per_atom": 91, "cohesive_energy_eV_per_atom": 3.83, "band_gap_eV": 0.0, "states_at_fermi_level_per_eV_per_atom": 0.38, "unenhanced_sommerfeld_coefficient_mJ_per_K2_per_mol_of_atoms": 0.9, "density_g_per_cm3": 10.29, "volume_Å3_per_atom": 22.07, "magnetic_order": "none", "formation_energy_with_spin_orbit_eV_per_atom": -0.412, "band_gap_with_spin_orbit_eV": 0.0, "states_at_fermi_level_with_spin_orbit_per_eV_per_atom": 0.39, "dimensions_of_bonding": 3, "is_polar": false, "nearest_neighbours_Å": {"Pt–In": 2.73, "Pt–Ag": 2.77}, "neighbours": {"Pt": "7 In (3 at 2.73, 3 at 2.77 and 1 at 2.82 Å) and 1 Ag at 2.77 Å", "Ag": "2 Pt at 2.77 Å and 6 In at 2.98 Å", "In1": "4 Pt (3 at 2.73 and 1 at 2.82 Å) and 6 In (3 at 3.07 and 3 at 3.35 Å)", "In2": "3 Pt at 2.77 Å, 3 Ag at 2.98 Å and 3 In at 3.35 Å"}, "lowest_mixture_of_other_formulas": [{"formula": "PtIn2", "space_group": "Fm-3m", "share_of_atoms": 0.857, "formation_energy_eV_per_atom": -0.608, "structure_is_from": "the Materials Project"}, {"formula": "Ag", "share_of_atoms": 0.143}], "energy_above_that_mixture_meV_per_atom": 91}, "notes_on_the_results": {"notes": ["No lower state came from starting with parallel or opposed spins."]}, "run_times": {"relaxation_and_ground_state": ["The learned potential PET-MAD, first guess at the structure, which DFT may not use (7 atoms): 10 s on 4 vCPUs (Intel Xeon).", "Our DFT code, r²SCAN single point, 9 runs: from 6 s (7 atoms, 64 k-points, spin-polarised) to 35 s (14 atoms, 128 k-points, spin-polarised, light settings) on 4 vCPUs (AMD EPYC), summing to 2.5 min.", "Our DFT code, r²SCAN single point, 2 runs (14 atoms, 128 k-points, spin-polarised, light settings): 12 to 26 s each on 16 vCPUs.", "Our DFT code, r²SCAN relaxation (7 atoms, 338 k-points, 4 steps): 9 s on 16 vCPUs (AMD EPYC).", "Our DFT code, r²SCAN single point with band energies (7 atoms, 392 k-points, bands at 156 k-points): 24 s on 4 vCPUs (Intel Xeon).", "Our DFT code, r²SCAN single point with density of states (7 atoms, 121 k-points, 968-point k-mesh for the density of states): 23 s on 4 vCPUs (AMD EPYC).", "Our DFT code, r²SCAN+SOC single point with density of states (7 atoms, 121 k-points, 968-point k-mesh for the density of states): 15 s on 16 vCPUs (Intel Xeon).", "Together these used 30 vCPU-minutes."]}}